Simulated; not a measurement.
{"formula": "NpOBr", "space_group": "P4/nmm", "property": "effective masses", "method": {"name": "r²SCAN+rVV10 without spin–orbit coupling or phonons, as the bare bands' conductivity masses, averaged over each edge's carriers at 300 K", "program": "The DFT code and BoltzTraP2 26.3.1"}, "notes": ["A carrier's mass is the harmonic mean over directions.", "The distance to the next band is the least at one k-point, among the states within 0.1 eV of the edge.", "The masses are averaged over magnetic domains.", "The moments are held in their order, which a real crystal may have lost at 300 K. Another order, even of nearly the same energy, can halve or double a heavy mass.", "Values are capped at 50 mₑ. A heavier mass is only rough, and the interpolation's noise can make it far too light.", "In reality an actinide's 5f bands are much changed by spin–orbit coupling and by correlation, which are left out, so the figures for any edge that is made of them are only a rough guide.", "The remaining notes are on the crystal's structure and ground state.", "A partly filled 5f shell has several states in r²SCAN, and a calculation can end in one that is up to 0.1 eV per atom above the lowest, with another gap and another ranking of the magnetic orders.", "The ground state's moments on neptunium are the spins alone, without the orbital moments that spin–orbit coupling brings. The real moments on neptunium, and their order, may be quite different, or they may vanish.", "r²SCAN puts the filled 5f levels of neptunium too high and the empty ones too low, so the real gap may be much wider than r²SCAN's, as it was by 1.5 to 2 eV in our tests of three dioxides.", "With spin–orbit coupling a gap in r²SCAN+rVV10 is usually too narrow, so it needn't be nearer the real one than the gap without.", "r²SCAN+rVV10 can choose the wrong magnetic order, or give one to a crystal that really has none."], "caution": "Some of these results are doubtful; see the notes after them.", "structure": {"origin_choice": 2, "cell": {"a": 4.091, "c": 7.086}, "sites": [["Np", "2c", 0.25, 0.25, 0.1604], ["O", "2a", 0.75, 0.25, 0], ["Br", "2c", 0.25, 0.25, 0.6387]], "relaxed_in": "r²SCAN+rVV10", "starting_structure": "a calculated one from the Alexandria database"}, "values": {"electron_mass_mₑ": 5.0, "electron_masses_by_direction_mₑ": {"in the ab plane": 3.6, "along c": 25}, "electron_density_of_states_mass_mₑ": 6.7, "effective_density_of_conduction_states_at_300_K_per_cm3": 4.3e+20, "distance_to_the_next_conduction_band_of_its_spin_eV": 0.06, "hole_mass_mₑ": 12, "hole_masses_by_direction_mₑ": {"in the ab plane": 8.6, "along c": "over 50"}, "hole_density_of_states_mass_mₑ": 18, "effective_density_of_valence_states_at_300_K_per_cm3": 1.9e+21, "distance_to_the_next_valence_band_of_its_spin_eV": 0.0}, "ground_state": {"method": "r²SCAN+rVV10", "program": "dft", "energy_above_hull_meV_per_atom": 0, "magnetic_order": "antiferromagnetic", "kind_of_order_is_decided_in_this_method": false}, "notes_on_the_results": {"notes": ["Holes: 8.58 mₑ in the ab plane and 66 along c, with a harmonic mean of 12.1. Their density-of-states mass, with all bands and valleys, is 17.8 mₑ. At the edge's own wavevector, the next band of its spin lies 0.15 eV lower. Among the states within 0.1 eV of the edge, that vertical distance falls to zero.", "The gap of these bands, 1.34 eV, is well under HSE06's, 2.66, so their edges may be other states than the real ones, or have other shapes.", "The magnetic cell is twice as large as the crystal's primitive cell. That folds the bands, so the next band can be the same one, brought from another wavevector.", "The remaining notes are on the crystal's structure and ground state.", "The crystal's relaxation moved far from the starting structure.", "The crystal's strongest bonds, judged by their lengths, formed layers before its relaxation, and now form a three-dimensional network.", "The magnetic order is undecided, since the states that were compared may fill their orbitals differently.", "Relaxing the crystal in its magnetic order failed or led to another order, so its structure is not its own minimum.", "An earlier run with moments ended about 12 meV per atom below the ground state that is given, in a state of the electrons that the final runs didn't find again. So the crystal's energy is probably too high by about that, and the differences between its magnetic orders are in doubt."], "on_the_method": {"known_error": "We have no test on magnets or on bands as narrow as its electrons' and holes', whose masses depend strongly on the functional, and whose real carriers often hop as small polarons."}}, "run_times": {"this_property": ["r²SCAN+rVV10 single point with band energies, 6 runs (12 atoms, 168 k-points, spin-polarised): from 48 s (bands at 2 k-points) to 2.8 min (bands at 72 k-points) on 16 vCPUs (Intel Xeon), summing to 9.0 min.", "BoltzTraP2, band interpolation and Boltzmann transport (12 atoms, 26 bands, 581 irreducible k-points): 9 s on 4 vCPUs (AMD EPYC).", "Together these used 2.4 vCPU-hours."]}}